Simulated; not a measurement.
{"formula": "Cu2Mn(PO4)2", "space_group": "P1", "property": "relaxed structure and formation energy", "method": {"name": "r²SCAN+U (U = 3 eV on Cu and 1.7 eV on Mn)", "program": "dft", "known_error": "On oxides, oxysalts and halides of mono- and divalent Cu in our tests, each left out of the fit of its elements' energies, it missed measured formation enthalpies by 0.02 eV per atom on average. Its competing phases and elements may have used one too. Put on one zero, their energies agreed within 0.13 meV per atom in nine of ten, but about one magnetic run in fifty ended in another state."}, "notes": ["A learned potential took the relaxation's first steps, and DFT finished it. No distortion of lower symmetry was looked for, except any that an order of spins or orbitals brings, so the crystal may be unstable against one.", "The hull is built from a list of measured and predicted phases of these elements, in the same method. Most of those were relaxed by a learned potential and then loosely by DFT, which in a few left the potential's cell as it was.", "The energies of the metals with a U, and of O₂, F₂ and Cl₂, each have a shift that is fitted to measured formation enthalpies.", "A label such as Cu1 counts that element's sites, in the structure's order.", "The formation energy is relative to Cu's fitted energy, Mn's fitted energy, black P (measured enthalpies usually start from red P or else from white P, which lies higher) and O₂'s fitted energy.", "Our list of phases has no other structure of this formula, so none was compared.", "Its gap is called direct or indirect in the zone of the magnetic cell, which is twice as large as the crystal's primitive cell and folds its bands.", "In our tests on ten oxides and oxychlorides of divalent Cu, the gap in r²SCAN with a U missed measured ones by 0.4 eV on average, and was from 1.0 too narrow to 0.4 too wide.", "r²SCAN+U can choose the wrong magnetic order, or give one to a crystal that really has none.", "Where Cu is beyond divalent, the gap and the moments can be false: r²SCAN with a U gave both to LaCuO₃, whose films are paramagnetic metals (Wang et al., arXiv:2504.07369, 2025)."], "caution": "Some of these results are doubtful; see the notes after them.", "structure": {"cell": {"a": 4.825, "b": 5.393, "c": 6.361, "alpha": 73.24, "beta": 86.8, "gamma": 68.95}, "sites": [["Cu", "1a", 0, 0, 0], ["Cu", "1a", 0.2663, 0.2384, 0.3133], ["Mn", "1a", 0.5604, 0.498, 0.625], ["P", "1a", 0.6364, 0.5651, 0.0959], ["P", "1a", 0.9091, 0.8893, 0.5337], ["O", "1a", 0.0421, 1.0056, 0.3127], ["O", "1a", 0.0973, 0.5889, 0.6429], ["O", "1a", 0.428, 0.8517, 0.9702], ["O", "1a", 0.5056, 0.4539, 0.3163], ["O", "1a", 0.5931, 0.9012, 0.481], ["O", "1a", 0.6647, 0.3579, 0.9615], ["O", "1a", 0.8966, 0.0771, 0.6806], ["O", "1a", 0.9417, 0.5736, 0.1443]], "relaxed_in": "r²SCAN+U (U = 3 eV on Cu and 1.7 eV on Mn)", "before_relaxation": {"source": "a guess, made by putting other elements into another crystal's structure, and relaxing or resizing it with learned potentials", "space_group": "P1", "cell": {"a": 4.808, "b": 5.415, "c": 6.32, "alpha": 73.75, "beta": 87.69, "gamma": 68.63}, "sites": [["Cu", "1a", 0, 0, 0], ["Cu", "1a", 0.2702, 0.2268, 0.3123], ["Mn", "1a", 0.5657, 0.4901, 0.6218], ["P", "1a", 0.6358, 0.5592, 0.0966], ["P", "1a", 0.9133, 0.8829, 0.5347], ["O", "1a", 0.0426, 0.9974, 0.3146], ["O", "1a", 0.1078, 0.5855, 0.6467], ["O", "1a", 0.4276, 0.8466, 0.9723], ["O", "1a", 0.5063, 0.4456, 0.3154], ["O", "1a", 0.5979, 0.8894, 0.4821], ["O", "1a", 0.6627, 0.356, 0.958], ["O", "1a", 0.8953, 0.0745, 0.6803], ["O", "1a", 0.9429, 0.5626, 0.1493]]}}, "values": {"formation_energy_eV_per_atom": -1.994, "energy_above_hull_meV_per_atom": 7, "band_gap_eV": 1.26, "gap_is_direct": false, "least_direct_gap_eV": 1.28, "density_g_per_cm3": 4.18, "volume_Å3_per_atom": 11.36, "magnetic_order": "antiferromagnetic", "kind_of_order_is_decided_in_this_method": true, "net_moment_μB_per_formula_unit": 0.0, "dimensions_of_bonding": 3, "is_polar": true, "nearest_neighbours_Å": {"P–O": 1.52, "Cu–O": 1.91, "Mn–O": 2.08}, "neighbours": {"Cu1": "5 O (4 at 1.95 to 2.02 and 1 at 2.33 Å)", "Cu2": "4 O (1 at 1.91, 1 at 1.93 and 2 at 1.98 Å) [CuO₄ square]", "Mn": "6 O (5 at 2.08 to 2.21 and 1 at 2.82 Å) [2 more O at 3.19 to 3.20 Å]", "P1 and P2": "4 O at 1.52 to 1.57 Å", "O1": "1 P at 1.57 Å and 2 Cu at 1.93 and 2.02 Å", "O2": "1 P at 1.52 Å and 2 Mn at 2.11 and 2.82 Å", "O3": "1 P at 1.52 Å and 1 Cu at 1.95 Å (P–O–Cu 125°)", "O4, O5, O6 and O7": "1 P at 1.55 to 1.56 Å, 1 Cu at 1.91 to 2.01 Å and 1 Mn at 2.08 to 2.21 Å", "O8": "1 P at 1.54 Å and 2 Cu at 1.98 and 2.33 Å"}, "shortest_distances_of_other_pairs_Å": {"Mn–P": 3.06, "Cu–Mn": 3.19, "Cu–Cu": 3.2}, "lowest_mixture_of_other_formulas": [{"formula": "Cu3(PO4)2", "space_group": "P-1", "share_of_atoms": 0.5, "formation_energy_eV_per_atom": -1.772, "structure_is_from": "the Materials Project"}, {"formula": "CuMn2(PO4)2", "space_group": "P-1", "share_of_atoms": 0.5, "formation_energy_eV_per_atom": -2.229, "structure_is_from": "OQMD"}], "energy_above_that_mixture_meV_per_atom": 7}, "notes_on_the_results": {"notes": ["Through its 5 O, Cu1 shares an edge with 1 Mn, and corners with 2 Cu (Cu–O–Cu 108 to 122°) and 5 P. Through its 4 O, Cu2 shares corners with 2 Cu (Cu–O–Cu 108 to 122°), 2 Mn and 4 P. Through its 6 O, Mn shares edges with 1 Cu and 1 P, and corners with 2 Cu, 2 Mn (Mn–O–Mn 156°) and 4 P. Through its 4 O, P1 shares corners with 5 Cu and 2 Mn. Through its 4 O, P2 shares an edge with 1 Mn, and corners with 4 Cu and 2 Mn.", "The relaxed crystal is itself among the listed phases, one built by analogy with a form of Cu₂MgP₂O₈.", "In rougher runs, whose k-points may differ, another magnetic order lies only 2.4 meV per Cu or Mn atom above the one that is given, and has a gap in r²SCAN+U that is about 0.4 eV narrower.", "Occupations of the d shells' natural orbitals, out of 1 for each spin, with U = 3 eV on Cu and 1.7 eV on Mn: Cu1, majority 1.00 × 2, 0.99 × 3 and minority 1.00 × 3, 0.99, 0.28; Cu2, majority 1.00 × 3, 0.99, 0.98 and minority 1.00 × 3, 0.98, 0.33; Mn, majority 1.00 × 2, 0.99 × 2, 0.98 and minority 0.09, 0.06, 0.03 × 3.", "The electrons with a U may settle in several states, and this is the lowest that a search found in this cell."]}, "run_times": {"relaxation_and_ground_state": ["The learned potential PET-OMat, first guess at the structure, which DFT may not use (13 atoms): 13 s on 4 vCPUs (AMD EPYC).", "r²SCAN+U single point, 2 runs (13 atoms, 75 k-points, spin-polarised): 34 s each on 4 vCPUs (AMD EPYC).", "r²SCAN+U single point, 25 runs (spin-polarised): from 14 s (26 atoms, 24 k-points, light settings) to 54 s (26 atoms, 160 k-points) on 16 vCPUs (AMD EPYC), summing to 11 min.", "r²SCAN+U search for the lowest filling of the orbitals, 2 runs (spin-polarised, light settings): 23 s (26 atoms, 12 k-points) and 45 s (13 atoms, 18 k-points) on 4 vCPUs (AMD EPYC).", "r²SCAN+U relaxation, 3 runs (spin-polarised, 6 steps): from 36 s to 40 s (both of those: 13 atoms, 120 k-points) on 16 vCPUs (AMD EPYC), summing to 1.9 min.", "r²SCAN+U single point with band energies, 2 runs (26 atoms, 160 k-points, spin-polarised): 85 s (bands at 76 k-points) and 2.1 min (bands at 159 k-points) on 16 vCPUs (AMD EPYC).", "Together these used 4.4 vCPU-hours."]}}